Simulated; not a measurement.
{"film": "amorphous Sc₂O₃", "guest": "Sr", "method": "Plane-wave PAW DFT in our DFT code, at Γ, in fixed periodic cells with one added atom of the guest. Many starts were proposed by a learned potential, and r²SCAN found every structure here, with a cutoff of 330 eV, coarse grids and a held total spin. Energies are single points at those structures, with a free spin and the program's search for lower electronic states, in r²SCAN, r²SCAN+rVV10 and PBEsol at 570 eV, and in HSE06 and DD-PBE0 at 510 eV. (The cutoffs are smooth, and the program's warnings quote their upper ends, 10% higher.) Another method may prefer another site, spin or path than r²SCAN's. DD-PBE0 is PBE0 with 1/ε∞ of exact exchange, here 0.23. A full shell with a wide gap was tested for a magnetic state only in r²SCAN. There is no spin–orbit coupling, and no thermal or zero-point term. A cell's highest filled and lowest empty Kohn–Sham levels are given where they lie at the guest, shifted for its images, which can put them outside the gap.", "cells": "The film is modelled by 6 periodic cells, with no surface, which were chosen from 11 for a low energy and a wide gap. First the learned potential PET-MAD-S 1.6 quenched them from the melt at a median rate of about 300 K/ps, with springs to keep hot anions from pairing. r²SCAN, in an earlier build of our DFT code, then aged each by keeping whichever of over 100 local disturbances lowered it, and r²SCAN+rVV10 relaxed it to zero stress. This record uses 2 of them.", "check_against_measurements": "We found no measured energy of solution or charge level to check these against. Ten ions' bonds in silica, two silicate glasses and As₂Se₃ were a mean of 3.7% from those in X-ray absorption, and mostly too long, which missed our mark of 3%. The measured ions have compensating charges nearby, which these lack, and six are in a glass of another composition.", "known_errors": "Cells scatter by a median 0.14 eV, and in 10 trials another seed's first search moved the stablest energy by a mean of 0.15 eV (each about 6% of a typical one), and at worst by 0.65 eV. In cells four times as large, 9 energies at charge +1 moved by a mean of 0.02 eV (about 1%), 16 at +2 by 0.10 eV (2%), and 10 at higher charges by 0.25 eV (5%), and at worst by 0.53 eV. About a tenth of charged sites have a potential that is centred away from the guest, and can be further off. VASP's r²SCAN, at the same structures, differed from 21 energies of solution by a mean of 0.04 eV (1.5%). A search twice as hard found a site over 0.1 eV lower for 16 of 81 charges, and ended that much higher for 3. Real films have rarer and deeper sites, and other defects, than a few small cells do, and their density may differ.", "film_alone": {"atoms_in_a_cell": {"O": 63, "Sc": 42}, "density_g_per_cm3": 3.88, "r²SCAN_permittivity_at_Γ_as_a_median_of_three_cells": {"static": 20.17, "optical": 4.29}, "gap_at_Γ_eV": {"r²SCAN": 4.35, "r²SCAN+rVV10": 4.34, "PBEsol": 3.83, "HSE06": 5.58, "DD-PBE0": 6.14}}, "definitions": "An energy of solution is that of moving one atom from its own crystal (fcc Sr, relaxed in each semilocal method on a dense mesh), or from the vacuum, to the lowest site found in a cell. Any electrons go to or from the middle of that method's gap. A real contact sets another Fermi level, and each eV higher adds the charge × 1 eV, so a negative energy needn't mean that the metal dissolves. A charge is the whole cell's, and needn't be the guest's oxidation state. Its images are corrected by Kumagai and Oba's scheme. Charges from 0 to +2 were tried. A learned potential relaxed over 100 starts in a cell, in its voids and its bonds, and at each charge r²SCAN relaxed the lowest few and some others. The guest replaces no atom, so a slow reaction with the film could end lower. A charge has values only if r²SCAN leaves no loose electron, hole or spin in the film in at least half of the cells, though the film's own bonds may take up or give a pair of electrons. A level under 0 or over the gap lies in a band. Two of the film's atoms count as bonded up to 0.33 Å over their covalent radii's sum, unless both are Si, Ge, B or P and they share two or more N, O or C neighbours. A bond is listed as broken or made only if their distance also changes by over 0.5 Å, and a metal's contacts with metals, Si or Ge aren't listed.", "stablest_charge_at_mid-gap": {"r²SCAN": "+2", "r²SCAN+rVV10": "+2", "PBEsol": "+2", "HSE06": "+2", "DD-PBE0": "+2"}, "its_mean_energy_of_solution_eV": {"from_its_crystal": {"r²SCAN": -3.52, "r²SCAN+rVV10": -3.8, "PBEsol": -3.6}, "from_the_free_atom": {"r²SCAN": -5.35, "r²SCAN+rVV10": -5.78, "PBEsol": -5.41, "HSE06": -5.11, "DD-PBE0": -5.09}}, "methods_agree_on": {"the_sign_from_its_crystal": true, "the_sign_from_the_free_atom": true}, "by_charge": {"+2": {"mean_from_its_crystal_eV": {"r²SCAN": -3.52, "r²SCAN+rVV10": -3.8, "PBEsol": -3.6}, "mean_from_the_free_atom_eV": {"r²SCAN": -5.35, "r²SCAN+rVV10": -5.78, "PBEsol": -5.41, "HSE06": -5.11, "DD-PBE0": -5.09}, "r²SCAN_lowest_sites": {"cell 1": {"from_its_crystal_eV": -3.33, "charge_correction_in_that_eV": 0.26, "film's_bonds_changed": {"broken": {"Sc–O": 9}, "made": {"Sc–O": 8}}, "neighbours_Å": "O 2.42, O 2.46, O 2.47, O 2.50, O 2.52, O 2.65, O 2.80, O 3.11", "guest's_Bader_charge_e": 1.56, "cell's_moment_μB": 0, "atoms_within_3.6_Å_of_the_guest_xyz": "O 0.33 -1.04 -2.16; O -2.39 -0.42 -0.42; O 1.40 1.74 1.06; O 1.95 0.99 -1.23; O -0.17 -1.28 2.16; O 2.29 -1.30 0.27; O -0.81 2.37 -1.25; Sc 1.22 2.76 -0.73; O 0.10 -3.11 0.00; Sc 1.55 -2.46 -1.35; Sc -2.38 1.08 -1.92; Sc 3.16 0.57 0.57; Sc -1.82 -2.38 1.32; O -1.91 1.90 1.89; Sc -1.06 0.39 3.15; Sc 1.68 -2.39 1.85; Sc 1.88 0.02 -2.94"}, "cell 2": {"from_its_crystal_eV": -3.71, "charge_correction_in_that_eV": 0.24, "film's_bonds_changed": {"broken": {"Sc–O": 36}, "made": {"Sc–O": 39}}, "neighbours_Å": "O 2.35, O 2.47, O 2.51, O 2.52, O 2.58, O 2.71, O 2.79, O 3.17", "guest's_Bader_charge_e": 1.57, "cell's_moment_μB": 0, "atoms_within_3.6_Å_of_the_guest_xyz": "O 1.18 -0.75 1.90; O -0.39 -0.87 -2.28; O -1.78 1.38 -1.11; O 0.96 1.56 -1.74; O -2.10 -0.39 1.44; O 1.20 2.27 0.89; O 2.28 -1.20 -1.07; Sc 1.42 -0.28 -2.76; Sc -0.28 3.10 -0.32; O -1.42 2.46 1.41; Sc -2.85 1.28 0.52; Sc 2.47 -2.01 0.98; Sc 2.31 0.96 2.26; O -0.85 -3.29 -0.04; Sc -2.28 -0.01 -2.55; Sc -2.51 -2.25 0.71; O 3.31 0.86 0.41; O -2.79 -1.65 -1.27"}}}}, "charges_with_no_value": {"0": "In r²SCAN an electron lies in the film, away from the guest, in most or all of the cells.", "+1": "In r²SCAN an electron lies in the film, away from the guest, in most or all of the cells."}, "run_times": ["the guest's starting places, by geometry alone, 2 runs: 6 to 7 s each on 4 vCPUs (AMD EPYC 9755).", "relaxations with a learned potential, and not DFT, 12 runs (106 atoms): 5 to 38 s each on one shared H100.", "relaxations at each charge, in r²SCAN at the searches' cutoff, in our DFT code, 2 runs (106 atoms): 30 to 49 s each on one H100.", "single points in r²SCAN, then r²SCAN+rVV10, then PBEsol, with the search for lower states, in our DFT code, 4 runs (105 to 106 atoms): 90 to 200 s each on 8 vCPUs (AMD EPYC, AMD EPYC 9755).", "single points in HSE06, then DD-PBE0, with the search for lower states, in our DFT code, 2 runs (105 atoms): 17 to 23 s each on one H200.", "relaxations of the film with the guest taken out, in r²SCAN at the searches' cutoff, in our DFT code, 2 runs (105 atoms): 78 to 98 s each on 4 vCPUs (AMD EPYC 9755).", "single points in r²SCAN, with the search for lower states, in our DFT code, 2 runs (105 atoms): 93 to 101 s each on 8 vCPUs (AMD EPYC 9755).", "single points in HSE06, then DD-PBE0, with the search for lower states, in our DFT code, 2 runs (106 atoms): 15 to 16 s each on one H100.", "relaxations at each charge, in r²SCAN at the searches' cutoff, in our DFT code: 2 s on 4 vCPUs (AMD EPYC 9755).", "the free atom in r²SCAN, in our DFT code (1 atoms): 42 s on 8 vCPUs (AMD EPYC).", "the free atom in r²SCAN+rVV10, in our DFT code (1 atoms): 44 s on 8 vCPUs (AMD EPYC).", "the free atom in PBEsol, in our DFT code (1 atoms): 8 s on 8 vCPUs (AMD EPYC).", "the free atom in HSE06, in our DFT code (1 atoms): 36 s on 8 vCPUs (AMD EPYC).", "the free atom in DD-PBE0, in our DFT code (1 atoms): 29 s on 8 vCPUs (AMD EPYC).", "the guest's own crystal, relaxed in r²SCAN, in our DFT code (1 atoms): 41 s on 8 vCPUs (AMD EPYC).", "the guest's own crystal, relaxed in r²SCAN+rVV10, in our DFT code (1 atoms): 44 s on 8 vCPUs (AMD EPYC).", "the guest's own crystal, relaxed in PBEsol, in our DFT code (1 atoms): 12 s on 8 vCPUs (AMD EPYC)."]}